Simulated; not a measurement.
{"formula": "FeTaO4", "space_group": "Cmmm", "property": "refractive index and optical absorption", "method": {"name": "r²SCAN+U by independent particles, moved to HSE06's gap, without excitons, local fields, phonons or spin–orbit coupling", "program": "dft", "known_error": "We have no test on magnets, and in our tests on 54 other crystals with direct gaps over 1.2 eV, it missed the refractive index measured below the gap by 3% on average."}, "notes": ["In a magnet one shift for all transitions is crude, and those within an ion's own shell, which colour many such crystals, are missing.", "The onsets share the error of HSE06's gap. In our tests on 44 magnetic insulators of 3d metals, HSE06 missed the measured gap, mostly an edge of absorption, by 0.7 eV on average, and was usually too wide.", "The remaining notes are on the crystal's structure and ground state.", "In our tests on oxides, the gap in r²SCAN with a U missed measured ones by 0.5 eV on average, and was about as often too wide as too narrow.", "r²SCAN+U can choose the wrong magnetic order, or give one to a crystal that really has none."], "caution": "Some of these results are doubtful; see the notes after them.", "structure": {"cell": {"a": 6.538, "b": 6.711, "c": 3.057}, "sites": [["Fe", "2a", 0, 0, 0], ["Ta", "2c", 0.5, 0, 0.5], ["O", "4h", 0.1996, 0, 0.5], ["O", "4i", 0, 0.3081, 0]], "relaxed_in": "r²SCAN+U (U = 2.5 eV on Fe)", "starting_structure": "a calculated one from the Alexandria database"}, "values": {"refractive_index_at_long_wavelengths": 2.26, "electronic_permittivity": 5.12, "refractive_index_at_589_nm": 2.36, "refractive_index_at_589_nm_by_polarisation": {"along a": 2.44, "along b": 2.21, "along c": 2.43}, "birefringence_at_long_wavelengths": 0.204, "birefringence_at_589_nm": 0.227, "abbe_number": 17, "onset_of_direct_absorption_at_1_per_μm_eV": 3.39, "onset_above_band_gap_eV": 0.09, "onset_of_direct_absorption_at_10_per_μm_eV": 4.08, "direct_absorption_at_589_nm_per_μm": 0, "efficiency_of_an_ideal_solar_cell_0.5_μm_thick_by_direct_absorption_percent": 0.9}, "ground_state": {"method": "r²SCAN+U", "program": "dft", "energy_above_hull_meV_per_atom": 33, "magnetic_order": "antiferromagnetic"}, "notes_on_the_results": {"notes": ["Every transition is moved up by 0.98 eV, which makes the least direct gap 3.36 eV, as in HSE06. The band gap in HSE06 is 3.30 eV, and without phonons nothing is absorbed between the two.", "The transition across r²SCAN+U's least direct gap is weak: its Kane energy 2|p|²/m is 0.05 eV, as a mean over polarisations (0.00 along a, 0.00 along b and 0.16 along c). The first transition at that point whose mean Kane energy is 1 eV or more lies 1.04 eV higher.", "Some polarisation reaches 1 per μm at 3.36 eV, but from 3.49 to 3.66 eV none does, and only at 3.78 eV do they all. By axis, it is first reached at 3.76 eV along a, 3.70 eV along b and 3.36 eV along c. In between, the strongest absorption falls back to 0.12 per μm, at 3.57 eV.", "Up to 10 eV, the mean ε₂, smoothed by 0.1 eV, has peaks of 7.5 at 4.5 eV, 7.7 at 6.6 eV and 2.9 at 9.0 eV.", "The order of its spins splits polarisations that the given structure makes alike, so the spread of the onsets is unsure, and the birefringence may owe something to that order.", "A weaker band lies below the main absorption, and the onset at 1 per μm may be either's.", "The remaining notes are on the crystal's structure and ground state.", "The crystal lies 33 meV per atom above another structure of this formula, one from the Materials Project in space group P2/c."]}, "run_times": {"this_property": ["HSE06 single point with band energies (12 atoms, 70 k-points, bands at 11 k-points, spin-polarised): 25 s on 16 vCPUs (AMD EPYC).", "r²SCAN+U single point with independent-particle optics (12 atoms, 288 k-points, 72-point k-mesh for the optics, 105 bands, k·p interpolation between the k-points, spin-polarised): 37 s on 16 vCPUs (AMD EPYC).", "r²SCAN+U single point with independent-particle optics (12 atoms, 288 k-points, 1 k-point for the optics, 37 empty bands, spin-polarised): 17 s on 16 vCPUs (AMD EPYC).", "Together these used 21 vCPU-minutes."]}}